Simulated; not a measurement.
{"formula": "PaU2S6", "space_group": "Immm", "property": "plasma frequency and Fermi velocity", "method": {"name": "r²SCAN", "program": "The DFT code and BoltzTraP2 26.3.1", "known_error": "In our tests on 28 metals, its plasma frequencies missed the measured ones by 13% in the median and were mostly too high, most of all in the magnets Fe and FeSn, at 1.7 and 2.6 times the measured."}, "notes": ["BoltzTraP2 interpolated the bands from 438 irreducible k-points. The sums over the Fermi surface are at 300 K, without spin–orbit coupling. The plasma frequency is Drude's, unscreened. All electrons are taken to have one mean free path λ, which isn't calculated. Correlations that make electrons heavier are left out.", "In reality an actinide's 5f bands are much changed by spin–orbit coupling and by correlation, which are left out, so these figures are only a rough guide wherever those bands reach the Fermi level.", "These are the figures of the magnetic order that is given, and can change much with that order.", "The remaining notes are on the crystal's structure and ground state.", "Few compounds of Pa have been made, so a missing competing phase is likelier than usual.", "A partly filled 5f shell has several states in r²SCAN, and a calculation can end in one that is up to 0.1 eV per atom above the lowest, with another gap and another ranking of the magnetic orders.", "The ground state's moments on uranium are the spins alone, without the orbital moments that spin–orbit coupling brings. The real moments on uranium, and their order, may be quite different, or they may vanish.", "r²SCAN puts the filled 5f levels of protactinium and uranium too high and the empty ones too low, which can close a gap, and then makes its magnetic order unreliable.", "r²SCAN can give a metal moments that are too large, or that the real one lacks, and can choose the wrong order."], "caution": "Some of these results are doubtful; see the notes after them.", "values": {"plasma_frequency_eV": 0.99, "rms_fermi_velocity_1e5_m_per_s": 1.71, "resistivity_times_mean_free_path_1e-16_ohm_m2": 85.8, "lowest_plasma_frequency_eV": 0.27, "highest_plasma_frequency_eV": 1.68, "resistivity_times_mean_free_path_along_best_axis_1e-16_ohm_m2": 30.2, "resistivity_times_mean_free_path_along_worst_axis_1e-16_ohm_m2": null, "spin_polarisation_of_current_percent": 100}, "structure": {"cell": {"a": 4.588, "b": 6.555, "c": 13.898}, "sites": [["Pa", "2a", 0, 0, 0], ["U", "4i", 0, 0, 0.333], ["S", "4h", 0, 0.2578, 0.5], ["S", "8l", 0, 0.2467, 0.1629]], "relaxed_in": "r²SCAN", "starting_structure": "a calculated one from the Alexandria database"}, "ground_state": {"method": "r²SCAN", "program": "dft", "energy_above_hull_meV_per_atom": 0, "magnetic_order": "ferromagnetic"}, "notes_on_the_results": {"notes": ["The plasma frequency is 1.68 eV along a, 0.29 along b and 0.27 along c, with a root mean square of 0.99.", "The resistivity times λ is 30.2 × 10⁻¹⁶ Ω m² along a, 1100 along b and 1100 along c, with a harmonic mean of 85.8. A product of over 999 isn't given as a value, since it is only rough, and the k-mesh's noise can make it far too low.", "The mean plasma frequency is 0.99 eV for the majority spin and 0.00 eV for the minority spin, which add in squares. In these sums the two spins have 0.30 and 0.00 states per eV and atom. With one relaxation time, the current's spin polarisation is 100%, in favour of the majority spin.", "Its free electrons move almost only along one direction. Such a metal often opens a gap by a Peierls distortion, which needs a larger cell or less symmetry than the relaxation allows.", "The remaining notes are on the crystal's structure and ground state.", "Spin–orbit coupling takes the ground state's density of states at the Fermi level from 0.32 to 0.45 per eV per atom."]}, "run_times": {"this_property": ["r²SCAN single point with band energies, 11 runs (9 atoms, 576 k-points, spin-polarised): from 32 s (bands at 66 k-points) to 2.2 min (bands at 438 k-points) on 16 vCPUs, summing to 15 min.", "BoltzTraP2, band interpolation and Boltzmann transport, 3 runs (9 atoms, 11 bands): from 4 s (66 irreducible k-points) to 6 s (159 irreducible k-points) on 4 vCPUs (Intel Xeon), summing to 14 s.", "Together these used 4.0 vCPU-hours."]}}